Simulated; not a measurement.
{"formula": "CoAl2Br8", "space_group": "C2/m", "property": "electric field gradients and quadrupole couplings", "method": {"name": "r²SCAN+U+rVV10 (U = 2.3 eV on Co)", "program": "dft", "known_error": "In our tests on 74 crystals, none a known magnet or with a U, 83 quadrupole couplings lay typically 10% from the measured ones, but small ones can be far off, and in four salts with nearly degenerate d orbitals Fe's Mössbauer splittings were mostly 1.6 to 3 times too large."}, "notes": ["The gradients are for atoms at rest. Vzz is the tensor's principal value of largest size. A coupling is the size of eQVzz/h, for the isotope's tabulated quadrupole moment Q (Stone, IAEA, INDC(NDS)-0833, 2021). A site's number counts its element's sites in the structure's order.", "The gradients are those of the magnetic state, whose order, uneven filling of the orbitals or slight distortion can give a site a gradient or an asymmetry that the structure's symmetry forbids. Where it makes a site's atoms differ, the largest is given. An NQR line leaves out the hyperfine field of that order, which would split it.", "The remaining notes are on the crystal's structure and ground state.", "In our tests on five chlorides and bromides, the gap in r²SCAN with a U was up to 1.5 eV too narrow.", "r²SCAN+U+rVV10 can choose the wrong magnetic order, or give one to a crystal that really has none."], "caution": "Some of these results are doubtful; see the notes after them.", "values": {"sites": {"Co": {"Vzz_1e21_V_per_m2": -8.4, "asymmetry": 0.94, "isotope": "59Co", "quadrupole_coupling_size_MHz": 85.3, "highest_NQR_line_MHz": 16.6}, "Al": {"Vzz_1e21_V_per_m2": -1.42, "asymmetry": 0.59, "isotope": "27Al", "quadrupole_coupling_size_MHz": 5.02, "highest_NQR_line_MHz": 1.42}, "Br1": {"Vzz_1e21_V_per_m2": 28.7, "asymmetry": 0.52, "Vzz_axis": "towards a neighbouring Al", "isotope": "79Br", "quadrupole_coupling_size_MHz": 214, "highest_NQR_line_MHz": 112}, "Br2": {"Vzz_1e21_V_per_m2": 31.0, "asymmetry": 0.04, "Vzz_axis": "towards a neighbouring Al", "isotope": "79Br", "quadrupole_coupling_size_MHz": 232, "highest_NQR_line_MHz": 116}, "Br3": {"Vzz_1e21_V_per_m2": -24.9, "asymmetry": 0.65, "Vzz_axis": "at 90° to its shortest bond (to Al)", "isotope": "79Br", "quadrupole_coupling_size_MHz": 186, "highest_NQR_line_MHz": 99.4}}}, "structure": {"cell": {"a": 13.209, "b": 8.002, "c": 6.227, "beta": 92.47}, "sites": [["Co", "2a", 0, 0, 0], ["Al", "4i", 0.1748, 0, 0.623], ["Br", "4i", 0.1699, 0, 0.2492], ["Br", "4i", 0.3402, 0, 0.7312], ["Br", "8j", 0.0837, 0.2228, 0.7628]], "relaxed_in": "r²SCAN+U+rVV10 (U = 2.3 eV on Co)", "starting_structure": "a calculated one from the Alexandria database"}, "ground_state": {"method": "r²SCAN+U+rVV10", "program": "dft", "energy_above_hull_meV_per_atom": 8, "magnetic_order": "antiferromagnetic"}, "notes_on_the_results": {"notes": ["By Löwdin's projections, Br1's p orbital along the axis of Vzz holds 1.63 electrons, and the two across it 1.88 each on average; Br2's p orbital along the axis of Vzz holds 1.62 electrons, and the two across it 1.90 each on average; Br3's p orbital along the axis of Vzz holds 1.92 electrons, and the two across it 1.73 each on average. These counts move charge from anions to cations, so they compare only between sites with like neighbours, and to about 0.03 electron. In our tests such counts followed large changes of a gradient, but not always those of about 10%.", "Where the asymmetry is near 1, Vzz's sign and axis say little.", "The remaining notes are on the crystal's structure and ground state.", "The crystal's relaxation moved far from the starting structure.", "The electrons with a U may settle in several states, and this is the lowest that a search found in this cell."]}, "run_times": {"this_property": ["r²SCAN+U+rVV10 single point with electric field gradients (22 atoms, 72 k-points, spin-polarised): 95 s on 16 vCPUs (Intel Xeon).", "r²SCAN+U+rVV10 single point (22 atoms, 72 k-points, spin-polarised): 95 s on 16 vCPUs (Intel Xeon).", "Together these used 51 vCPU-minutes."]}}